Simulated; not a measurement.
{"formula": "NbRhGe", "space_group": "F-43m", "property": "point defect", "of": {"defect": "P on Ge's site"}, "method": {"name": "r²SCAN supercell at one k-point, searched from several starting structures in PBEsol, corrected for its size, and set against HSE06's band edges", "program": "VASP 6.6.1, with our DFT code for the band edges and the permittivity, and pydefect 0.10.1 for the correction"}, "notes": ["Charges from +1 to −1 were calculated, in a supercell of 48 atoms whose images lie 10.3 Å apart. There, at one mean-value k-point, away from Γ, VASP relaxed ten defect structures with PBEsol, and then, with r²SCAN, the best at each charge that the defect held. A relaxation stops, often at its first step in the second functional, once it is predicted to gain under 4 meV more in the first or 8 meV in the second, and that gain is counted. One that runs out of steps may have up to 50 meV left. The size correction (after Kumagai and Oba) uses a static permittivity of 29.", "Only the nearest neighbours are listed, so longer bonds may be left out.", "The remaining notes are on the crystal's structure and ground state.", "In an intermetallic compound, boride, carbide or silicide of a transition metal, the gap in r²SCAN can be too wide as well as too narrow."], "caution": "Some of these results are doubtful; see the notes after them.", "structure": {"cell": {"a": 5.94}, "sites": [["Nb", "4a", 0, 0, 0], ["Rh", "4c", 0.25, 0.25, 0.25], ["Ge", "4b", 0.5, 0.5, 0.5]], "relaxed_in": "r²SCAN", "starting_structure": "a guess, made by putting other elements into a known structure and scaling its cell"}, "values": {"host_band_gap_eV": 1.34, "stable_charges": [1, 0], "further_charges_may_be_stable": true, "transition_levels": [{"charges": "+1/0", "above_valence_band_eV": 1.34, "below_conduction_band_eV": 0.0, "kind": "shallow donor"}], "formation_energy_with_fermi_level_at_valence_band_top_eV": {"+1": -0.21, "0": 1.13}, "formation_energy_with_fermi_level_in_mid_gap_eV": 0.46, "growth_for_these_energies": {"favours_the_defect": "most", "chemical_potentials_from_elements_at_0_K_eV": {"P": -1.34, "Ge": -0.41}, "in_equilibrium_with": ["solid NbRhP from the Materials Project"]}}, "ground_state": {"method": "r²SCAN", "program": "our DFT code", "energy_above_hull_meV_per_atom": 7, "magnetic_order": "none"}, "notes_on_the_results": {"notes": ["Aligned by the mean electrostatic potential, HSE06's valence-band top lies 0.30 eV below r²SCAN's, and its conduction-band bottom 0.17 eV above r²SCAN's, whose gap is 0.87 eV with the supercell's settings. Unless it is said below, a deep level stays put while those edges move, so its depth changes by that edge's shift.", "The level (+1/0) is shallow: no deeper state of its electron was found by a search that began in PBEsol, and a hydrogen-like model with a calculated band mass of 0.24 free-electron masses binds it by under 0.01 eV.", "At a charge of +1, it has 4 Rh at 2.50 Å and 6 Nb at 2.98 Å, where Ge had 4 Rh at 2.57 Å and 6 Nb at 2.97 Å.", "This method can miss carriers that trap themselves on low-spin Co in its oxides, so it may miss one on Rh here, and a shallow level may in truth be deep. At a charge of −1 the extra electrons spread widely from each of the search's usual starting structures that settled in PBEsol, whose conduction band lies too low. So four distorted starting structures were relaxed again at a k-point where that band lies 0.58 eV higher. None gave a settled structure with those electrons localised in the gap. A DX centre isn't ruled out.", "With the Fermi level less than 0.21 eV above the valence-band top its energy is below zero, so it would form until it had pushed the Fermi level back.", "The remaining notes are on the crystal's structure and ground state.", "The crystal lies 7 meV per atom above another structure of this formula, one from the Materials Project in space group Pnma."], "on_the_method": {"known_error": "Twenty donors' levels were 0.15 eV from measured ones on average, but the seven deeper than 0.1 eV were 0.4 off and the worst 1.4; formation energies were 0.5 eV off for Schottky and Frenkel pairs, nearly all in halides, and a like calculation of neutral oxygen vacancies was 0.8 eV off."}}, "run_times": {"this_property": ["Our DFT code, r²SCAN single point (3 atoms, 6×6×6 k-mesh): 5 s on 4 vCPUs (Intel Xeon).", "Our DFT code, HSE06 single point with band energies (3 atoms, 7×7×7 k-mesh, bands at 3 k-points): 23 s on 16 vCPUs (Intel Xeon).", "Our DFT code, r²SCAN single point with band energies (3 atoms, 7×7×7 k-mesh, bands at 4 k-points): 6 s on 4 vCPUs (Intel Xeon).", "Our DFT code, r²SCAN DFPT Γ-point phonons, permittivity and Born charges with their ground state (3 atoms, 432 k-points, 1,024-point k-mesh for the density and further k-points of its own for the field's response): 32 s on 4 vCPUs (Intel Xeon).", "pydefect, finite-size charge corrections, 9 runs: 2 to 3 s each on 4 vCPUs (AMD EPYC), summing to 21 s.", "Its runs, timed or not, include those on the perfect crystal, and any on an element, but not those behind its hull of competing phases."]}}